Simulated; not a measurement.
{"series": "the step X• + H₂ → X–H + H (X is the site's own atom), at the dangling bonds in a stack of HfO₂/SiO₂ on Si(001) (model 2)", "what_changes": "the site", "about": "These values are gathered from the members' own records, and the series may have further members that aren't given here. A pair of members is compared in the methods that have both. The methods disagree on it if two put it in opposite orders, each by more than any stated margin, and it's otherwise too close to tell if one is within that margin. Signs are counted likewise. A percentage is null where the mean size is within the margin. Agreement between methods doesn't show that they're right.", "quantities": [{"quantity": "the barrier from the start, in eV", "methods_and_checks": ["Plane-wave PAW DFT, with waves that fade out about a cutoff of 510 eV and end at 561, the one k-point (¼, ¼, ¼) and 0.01 eV of Gaussian smearing. A learned potential proposed each route, and r²SCAN and HSE06 each relaxed its ends and its elastic band, unless a member's note says otherwise. The other hybrids are single points on HSE06's path, and the other functionals on r²SCAN's. Each member has its own lowest route, so the partner atoms can differ, as well as what the series changes. A route has a start and an end. Each is this route's own local minimum, with the reactants or the products side by side, and their lowest form can lie well under it. A site alone was relaxed once from the clean stack's structure, with no search for lower forms. Against 10 measured activation energies of H₂'s reaction with dangling bonds and of the H's loss, with zero-point terms, HSE06 was 0.35 eV off on average (16% of their size). That missed our marks, but beat predicting no change between like cases. The others' mean misses were: HISS 0.36 eV (17%), r²SCAN 0.39 eV (18%). At the Si and Ge of a channel, its barriers counted from H₂ in the gas were on average 0.33 eV too low (21%), and its energies to free an H atom 0.48 eV too high (18%). Some of the measured barriers count from H₂ dissolved in the oxide, which could move that first error by 0.1 eV (6%) either way. Those are all in Si, SiGe, SiC or SiO₂, and no other material's, passivant's or step's energy was checked. On HfO₂/SiO₂ on Si(001) (model 2): The disorder of so small a cell leaves a built-in field of about 0.6 V/nm in the film, in HSE06, which shifts its levels with depth."], "members": [{"member": "a dangling bond on Si, backed by three Si, at H106, 0.6 Å into the Si from interface 1, the upper (001) face of Si under SiO₂", "note": "In r²SCAN the end lies under 0.03 eV below the top, and so is hardly a minimum. In r²SCAN another route's end, with the products placed otherwise, lies 1.99 eV under this one's, so the barrier from there is that much higher.", "HSE06": 1.14, "HISS": 1.11, "LC-ωPBE": 1.07, "r²SCAN": 1.17, "r²SCAN+rVV10": 1.16, "RPBE": 1.28}, {"member": "a dangling bond on Si, backed by two Si and one O, at H100, 0.5 Å into the Si from interface 1, the upper (001) face of Si under SiO₂", "note": "In HSE06 and r²SCAN the H that is given off ends bonded to Si90, and not as a free atom.", "HSE06": 0.87, "HISS": 1.02, "LC-ωPBE": 1.16, "r²SCAN": 0.78, "r²SCAN+rVV10": 0.78, "RPBE": 0.81}, {"member": "a dangling bond on Si, backed by two Si and one O, at H114, 0.5 Å into the Si from interface 4, the lower (001) face of Si under SiO₂", "note": "In HSE06 and r²SCAN the H that is given off ends bonded to Si5, and not as a free atom.", "HSE06": 0.94, "HISS": 1.06, "LC-ωPBE": 1.16, "r²SCAN": 0.87, "r²SCAN+rVV10": 0.88, "RPBE": 0.96}], "agreement": {"margin": 0.05, "all methods": {"on_each_member's_sign": {"agree": 3, "disagree": 0}, "on_each_pair's_order": {"agree": 0, "disagree": 2, "too_close_to_tell": 1}}, "HISS against HSE06": {"on_each_member's_sign": {"agree": 3, "disagree": 0}, "on_each_pair's_order": {"agree": 1, "disagree": 0, "too_close_to_tell": 2}, "mean_difference": 0.08, "mean_absolute_difference_as_percent_of_the_mean_size": 10.2, "mean_absolute_difference_in_changes_between_members_as_percent_of_their_mean_size": 66.7}, "LC-ωPBE against HSE06": {"on_each_member's_sign": {"agree": 3, "disagree": 0}, "on_each_pair's_order": {"agree": 0, "disagree": 2, "too_close_to_tell": 1}, "mean_difference": 0.147, "mean_absolute_difference_as_percent_of_the_mean_size": 19.7, "mean_absolute_difference_in_changes_between_members_as_percent_of_their_mean_size": 133.3}, "r²SCAN against HSE06": {"on_each_member's_sign": {"agree": 3, "disagree": 0}, "on_each_pair's_order": {"agree": 3, "disagree": 0}, "mean_difference": -0.0433, "mean_absolute_difference_as_percent_of_the_mean_size": 6.4, "mean_absolute_difference_in_changes_between_members_as_percent_of_their_mean_size": 44.4}, "r²SCAN+rVV10 against HSE06": {"on_each_member's_sign": {"agree": 3, "disagree": 0}, "on_each_pair's_order": {"agree": 3, "disagree": 0}, "mean_difference": -0.0433, "mean_absolute_difference_as_percent_of_the_mean_size": 5.8, "mean_absolute_difference_in_changes_between_members_as_percent_of_their_mean_size": 40.7}, "RPBE against HSE06": {"on_each_member's_sign": {"agree": 3, "disagree": 0}, "on_each_pair's_order": {"agree": 3, "disagree": 0}, "mean_difference": 0.0333, "mean_absolute_difference_as_percent_of_the_mean_size": 7.5, "mean_absolute_difference_in_changes_between_members_as_percent_of_their_mean_size": 74.1}}}, {"quantity": "the reverse barrier, in eV", "methods_and_checks": ["Plane-wave PAW DFT, with waves that fade out about a cutoff of 510 eV and end at 561, the one k-point (¼, ¼, ¼) and 0.01 eV of Gaussian smearing. A learned potential proposed each route, and r²SCAN and HSE06 each relaxed its ends and its elastic band, unless a member's note says otherwise. The other hybrids are single points on HSE06's path, and the other functionals on r²SCAN's. Each member has its own lowest route, so the partner atoms can differ, as well as what the series changes. A route has a start and an end. Each is this route's own local minimum, with the reactants or the products side by side, and their lowest form can lie well under it. A site alone was relaxed once from the clean stack's structure, with no search for lower forms. Against 10 measured activation energies of H₂'s reaction with dangling bonds and of the H's loss, with zero-point terms, HSE06 was 0.35 eV off on average (16% of their size). That missed our marks, but beat predicting no change between like cases. The others' mean misses were: HISS 0.36 eV (17%), r²SCAN 0.39 eV (18%). At the Si and Ge of a channel, its barriers counted from H₂ in the gas were on average 0.33 eV too low (21%), and its energies to free an H atom 0.48 eV too high (18%). Some of the measured barriers count from H₂ dissolved in the oxide, which could move that first error by 0.1 eV (6%) either way. Those are all in Si, SiGe, SiC or SiO₂, and no other material's, passivant's or step's energy was checked. On HfO₂/SiO₂ on Si(001) (model 2): The disorder of so small a cell leaves a built-in field of about 0.6 V/nm in the film, in HSE06, which shifts its levels with depth."], "members": [{"member": "a dangling bond on Si, backed by three Si, at H106, 0.6 Å into the Si from interface 1, the upper (001) face of Si under SiO₂", "note": "In r²SCAN the end lies under 0.03 eV below the top, and so is hardly a minimum. In r²SCAN another route's end, with the products placed otherwise, lies 1.99 eV under this one's, so the barrier from there is that much higher.", "HSE06": 0.05, "HISS": 0.07, "LC-ωPBE": 0.11, "r²SCAN": 0.01, "r²SCAN+rVV10": 0.01, "RPBE": 0.02}, {"member": "a dangling bond on Si, backed by two Si and one O, at H100, 0.5 Å into the Si from interface 1, the upper (001) face of Si under SiO₂", "note": "In HSE06 and r²SCAN the H that is given off ends bonded to Si90, and not as a free atom.", "HSE06": 1.88, "HISS": 2.15, "LC-ωPBE": 2.26, "r²SCAN": 1.81, "r²SCAN+rVV10": 1.78, "RPBE": 1.53}, {"member": "a dangling bond on Si, backed by two Si and one O, at H114, 0.5 Å into the Si from interface 4, the lower (001) face of Si under SiO₂", "note": "In HSE06 and r²SCAN the H that is given off ends bonded to Si5, and not as a free atom.", "HSE06": 1.19, "HISS": 1.4, "LC-ωPBE": 1.48, "r²SCAN": 1.11, "r²SCAN+rVV10": 1.1, "RPBE": 0.91}], "agreement": {"margin": 0.05, "all methods": {"on_each_member's_sign": {"agree": 2, "disagree": 0, "too_close_to_tell": 1}, "on_each_pair's_order": {"agree": 3, "disagree": 0}}, "HISS against HSE06": {"on_each_member's_sign": {"agree": 2, "disagree": 0, "too_close_to_tell": 1}, "on_each_pair's_order": {"agree": 3, "disagree": 0}, "mean_difference": 0.167, "mean_absolute_difference_as_percent_of_the_mean_size": 16.0, "mean_absolute_difference_in_changes_between_members_as_percent_of_their_mean_size": 13.7}, "LC-ωPBE against HSE06": {"on_each_member's_sign": {"agree": 2, "disagree": 0, "too_close_to_tell": 1}, "on_each_pair's_order": {"agree": 3, "disagree": 0}, "mean_difference": 0.243, "mean_absolute_difference_as_percent_of_the_mean_size": 23.4, "mean_absolute_difference_in_changes_between_members_as_percent_of_their_mean_size": 17.5}, "r²SCAN against HSE06": {"on_each_member's_sign": {"agree": 2, "disagree": 0, "too_close_to_tell": 1}, "on_each_pair's_order": {"agree": 3, "disagree": 0}, "mean_difference": -0.0633, "mean_absolute_difference_as_percent_of_the_mean_size": 6.1, "mean_absolute_difference_in_changes_between_members_as_percent_of_their_mean_size": 2.2}, "r²SCAN+rVV10 against HSE06": {"on_each_member's_sign": {"agree": 2, "disagree": 0, "too_close_to_tell": 1}, "on_each_pair's_order": {"agree": 3, "disagree": 0}, "mean_difference": -0.0767, "mean_absolute_difference_as_percent_of_the_mean_size": 7.4, "mean_absolute_difference_in_changes_between_members_as_percent_of_their_mean_size": 3.3}, "RPBE against HSE06": {"on_each_member's_sign": {"agree": 2, "disagree": 0, "too_close_to_tell": 1}, "on_each_pair's_order": {"agree": 3, "disagree": 0}, "mean_difference": -0.22, "mean_absolute_difference_as_percent_of_the_mean_size": 21.2, "mean_absolute_difference_in_changes_between_members_as_percent_of_their_mean_size": 17.5}}}, {"quantity": "the reaction energy, in eV", "methods_and_checks": ["Plane-wave PAW DFT, with waves that fade out about a cutoff of 510 eV and end at 561, the one k-point (¼, ¼, ¼) and 0.01 eV of Gaussian smearing. A learned potential proposed each route, and r²SCAN and HSE06 each relaxed its ends and its elastic band, unless a member's note says otherwise. The other hybrids are single points on HSE06's path, and the other functionals on r²SCAN's. Each member has its own lowest route, so the partner atoms can differ, as well as what the series changes. A route has a start and an end. Each is this route's own local minimum, with the reactants or the products side by side, and their lowest form can lie well under it. A site alone was relaxed once from the clean stack's structure, with no search for lower forms. Against 10 measured activation energies of H₂'s reaction with dangling bonds and of the H's loss, with zero-point terms, HSE06 was 0.35 eV off on average (16% of their size). That missed our marks, but beat predicting no change between like cases. The others' mean misses were: HISS 0.36 eV (17%), r²SCAN 0.39 eV (18%). At the Si and Ge of a channel, its barriers counted from H₂ in the gas were on average 0.33 eV too low (21%), and its energies to free an H atom 0.48 eV too high (18%). Some of the measured barriers count from H₂ dissolved in the oxide, which could move that first error by 0.1 eV (6%) either way. Those are all in Si, SiGe, SiC or SiO₂, and no other material's, passivant's or step's energy was checked. On HfO₂/SiO₂ on Si(001) (model 2): The disorder of so small a cell leaves a built-in field of about 0.6 V/nm in the film, in HSE06, which shifts its levels with depth."], "members": [{"member": "a dangling bond on Si, backed by three Si, at H106, 0.6 Å into the Si from interface 1, the upper (001) face of Si under SiO₂", "note": "In r²SCAN the end lies under 0.03 eV below the top, and so is hardly a minimum. In r²SCAN another route's end, with the products placed otherwise, lies 1.99 eV under this one's, so the barrier from there is that much higher.", "HSE06": 1.09, "HISS": 1.04, "LC-ωPBE": 0.96, "r²SCAN": 1.16, "r²SCAN+rVV10": 1.15, "RPBE": 1.25}, {"member": "a dangling bond on Si, backed by two Si and one O, at H100, 0.5 Å into the Si from interface 1, the upper (001) face of Si under SiO₂", "note": "In HSE06 and r²SCAN the H that is given off ends bonded to Si90, and not as a free atom.", "HSE06": -1.01, "HISS": -1.13, "LC-ωPBE": -1.1, "r²SCAN": -1.02, "r²SCAN+rVV10": -1.0, "RPBE": -0.72}, {"member": "a dangling bond on Si, backed by two Si and one O, at H114, 0.5 Å into the Si from interface 4, the lower (001) face of Si under SiO₂", "note": "In HSE06 and r²SCAN the H that is given off ends bonded to Si5, and not as a free atom.", "HSE06": -0.25, "HISS": -0.34, "LC-ωPBE": -0.31, "r²SCAN": -0.24, "r²SCAN+rVV10": -0.23, "RPBE": 0.05}], "agreement": {"margin": 0.05, "all methods": {"on_each_member's_sign": {"agree": 2, "disagree": 0, "too_close_to_tell": 1}, "on_each_pair's_order": {"agree": 3, "disagree": 0}}, "HISS against HSE06": {"on_each_member's_sign": {"agree": 3, "disagree": 0}, "on_each_pair's_order": {"agree": 3, "disagree": 0}, "mean_difference": -0.0867, "mean_absolute_difference_as_percent_of_the_mean_size": 11.1, "mean_absolute_difference_in_changes_between_members_as_percent_of_their_mean_size": 3.3}, "LC-ωPBE against HSE06": {"on_each_member's_sign": {"agree": 3, "disagree": 0}, "on_each_pair's_order": {"agree": 3, "disagree": 0}, "mean_difference": -0.0933, "mean_absolute_difference_as_percent_of_the_mean_size": 11.9, "mean_absolute_difference_in_changes_between_members_as_percent_of_their_mean_size": 3.3}, "r²SCAN against HSE06": {"on_each_member's_sign": {"agree": 3, "disagree": 0}, "on_each_pair's_order": {"agree": 3, "disagree": 0}, "mean_difference": 0.0233, "mean_absolute_difference_as_percent_of_the_mean_size": 3.8, "mean_absolute_difference_in_changes_between_members_as_percent_of_their_mean_size": 3.8}, "r²SCAN+rVV10 against HSE06": {"on_each_member's_sign": {"agree": 3, "disagree": 0}, "on_each_pair's_order": {"agree": 3, "disagree": 0}, "mean_difference": 0.03, "mean_absolute_difference_as_percent_of_the_mean_size": 3.8, "mean_absolute_difference_in_changes_between_members_as_percent_of_their_mean_size": 2.4}, "RPBE against HSE06": {"on_each_member's_sign": {"agree": 2, "disagree": 0, "too_close_to_tell": 1}, "on_each_pair's_order": {"agree": 3, "disagree": 0}, "mean_difference": 0.25, "mean_absolute_difference_as_percent_of_the_mean_size": 31.9, "mean_absolute_difference_in_changes_between_members_as_percent_of_their_mean_size": 6.7}}}, {"quantity": "the top's height over the separated reactants, with the site neutral, any molecule in the gas and any carrier at the band edge of Si, in eV", "methods_and_checks": ["Plane-wave PAW DFT, with waves that fade out about a cutoff of 510 eV and end at 561, the one k-point (¼, ¼, ¼) and 0.01 eV of Gaussian smearing. A learned potential proposed each route, and r²SCAN and HSE06 each relaxed its ends and its elastic band, unless a member's note says otherwise. The other hybrids are single points on HSE06's path, and the other functionals on r²SCAN's. Each member has its own lowest route, so the partner atoms can differ, as well as what the series changes. A route has a start and an end. Each is this route's own local minimum, with the reactants or the products side by side, and their lowest form can lie well under it. A site alone was relaxed once from the clean stack's structure, with no search for lower forms. Against 10 measured activation energies of H₂'s reaction with dangling bonds and of the H's loss, with zero-point terms, HSE06 was 0.35 eV off on average (16% of their size). That missed our marks, but beat predicting no change between like cases. The others' mean misses were: HISS 0.36 eV (17%), r²SCAN 0.39 eV (18%). At the Si and Ge of a channel, its barriers counted from H₂ in the gas were on average 0.33 eV too low (21%), and its energies to free an H atom 0.48 eV too high (18%). Some of the measured barriers count from H₂ dissolved in the oxide, which could move that first error by 0.1 eV (6%) either way. Those are all in Si, SiGe, SiC or SiO₂, and no other material's, passivant's or step's energy was checked. On HfO₂/SiO₂ on Si(001) (model 2): The disorder of so small a cell leaves a built-in field of about 0.6 V/nm in the film, in HSE06, which shifts its levels with depth."], "members": [{"member": "a dangling bond on Si, backed by three Si, at H106, 0.6 Å into the Si from interface 1, the upper (001) face of Si under SiO₂", "note": "In r²SCAN the end lies under 0.03 eV below the top, and so is hardly a minimum. In r²SCAN another route's end, with the products placed otherwise, lies 1.99 eV under this one's, so the barrier from there is that much higher.", "HSE06": 1.14, "HISS": 1.09, "LC-ωPBE": 1.07, "r²SCAN": 1.12, "r²SCAN+rVV10": 1.02, "RPBE": 1.37}, {"member": "a dangling bond on Si, backed by two Si and one O, at H100, 0.5 Å into the Si from interface 1, the upper (001) face of Si under SiO₂", "note": "In HSE06 and r²SCAN the H that is given off ends bonded to Si90, and not as a free atom.", "HSE06": 0.86, "HISS": 1.01, "LC-ωPBE": 1.17, "r²SCAN": 0.74, "r²SCAN+rVV10": 0.65, "RPBE": 0.88}, {"member": "a dangling bond on Si, backed by two Si and one O, at H114, 0.5 Å into the Si from interface 4, the lower (001) face of Si under SiO₂", "note": "In HSE06 and r²SCAN the H that is given off ends bonded to Si5, and not as a free atom.", "HSE06": 0.95, "HISS": 1.05, "LC-ωPBE": 1.19, "r²SCAN": 0.85, "r²SCAN+rVV10": 0.77, "RPBE": 1.05}], "agreement": {"margin": 0.05, "all methods": {"on_each_member's_sign": {"agree": 3, "disagree": 0}, "on_each_pair's_order": {"agree": 0, "disagree": 2, "too_close_to_tell": 1}}, "HISS against HSE06": {"on_each_member's_sign": {"agree": 3, "disagree": 0}, "on_each_pair's_order": {"agree": 1, "disagree": 0, "too_close_to_tell": 2}, "mean_difference": 0.0667, "mean_absolute_difference_as_percent_of_the_mean_size": 10.2, "mean_absolute_difference_in_changes_between_members_as_percent_of_their_mean_size": 71.4}, "LC-ωPBE against HSE06": {"on_each_member's_sign": {"agree": 3, "disagree": 0}, "on_each_pair's_order": {"agree": 0, "disagree": 2, "too_close_to_tell": 1}, "mean_difference": 0.16, "mean_absolute_difference_as_percent_of_the_mean_size": 21.0, "mean_absolute_difference_in_changes_between_members_as_percent_of_their_mean_size": 135.7}, "r²SCAN against HSE06": {"on_each_member's_sign": {"agree": 3, "disagree": 0}, "on_each_pair's_order": {"agree": 3, "disagree": 0}, "mean_difference": -0.08, "mean_absolute_difference_as_percent_of_the_mean_size": 8.1, "mean_absolute_difference_in_changes_between_members_as_percent_of_their_mean_size": 35.7}, "r²SCAN+rVV10 against HSE06": {"on_each_member's_sign": {"agree": 3, "disagree": 0}, "on_each_pair's_order": {"agree": 3, "disagree": 0}, "mean_difference": -0.17, "mean_absolute_difference_as_percent_of_the_mean_size": 17.3, "mean_absolute_difference_in_changes_between_members_as_percent_of_their_mean_size": 32.1}, "RPBE against HSE06": {"on_each_member's_sign": {"agree": 3, "disagree": 0}, "on_each_pair's_order": {"agree": 3, "disagree": 0}, "mean_difference": 0.117, "mean_absolute_difference_as_percent_of_the_mean_size": 11.9, "mean_absolute_difference_in_changes_between_members_as_percent_of_their_mean_size": 75.0}}}, {"quantity": "the reaction energy between the separated reactants and products, in eV", "methods_and_checks": ["Plane-wave PAW DFT, with waves that fade out about a cutoff of 510 eV and end at 561, the one k-point (¼, ¼, ¼) and 0.01 eV of Gaussian smearing. A learned potential proposed each route, and r²SCAN and HSE06 each relaxed its ends and its elastic band, unless a member's note says otherwise. The other hybrids are single points on HSE06's path, and the other functionals on r²SCAN's. Each member has its own lowest route, so the partner atoms can differ, as well as what the series changes. A route has a start and an end. Each is this route's own local minimum, with the reactants or the products side by side, and their lowest form can lie well under it. A site alone was relaxed once from the clean stack's structure, with no search for lower forms. Against 10 measured activation energies of H₂'s reaction with dangling bonds and of the H's loss, with zero-point terms, HSE06 was 0.35 eV off on average (16% of their size). That missed our marks, but beat predicting no change between like cases. The others' mean misses were: HISS 0.36 eV (17%), r²SCAN 0.39 eV (18%). At the Si and Ge of a channel, its barriers counted from H₂ in the gas were on average 0.33 eV too low (21%), and its energies to free an H atom 0.48 eV too high (18%). Some of the measured barriers count from H₂ dissolved in the oxide, which could move that first error by 0.1 eV (6%) either way. Those are all in Si, SiGe, SiC or SiO₂, and no other material's, passivant's or step's energy was checked. On HfO₂/SiO₂ on Si(001) (model 2): The disorder of so small a cell leaves a built-in field of about 0.6 V/nm in the film, in HSE06, which shifts its levels with depth."], "members": [{"member": "a dangling bond on Si, backed by three Si, at H106, 0.6 Å into the Si from interface 1, the upper (001) face of Si under SiO₂", "note": "In r²SCAN the end lies under 0.03 eV below the top, and so is hardly a minimum. In r²SCAN another route's end, with the products placed otherwise, lies 1.99 eV under this one's, so the barrier from there is that much higher.", "HSE06": 1.08, "HISS": 1.02, "LC-ωPBE": 0.95, "r²SCAN": 1.2, "r²SCAN+rVV10": 1.18, "RPBE": 1.26}, {"member": "a dangling bond on Si, backed by two Si and one O, at H100, 0.5 Å into the Si from interface 1, the upper (001) face of Si under SiO₂", "note": "In HSE06 and r²SCAN the H that is given off ends bonded to Si90, and not as a free atom.", "HSE06": 0.89, "HISS": 0.81, "LC-ωPBE": 0.78, "r²SCAN": 1.01, "r²SCAN+rVV10": 0.99, "RPBE": 1.08}, {"member": "a dangling bond on Si, backed by two Si and one O, at H114, 0.5 Å into the Si from interface 4, the lower (001) face of Si under SiO₂", "note": "In HSE06 and r²SCAN the H that is given off ends bonded to Si5, and not as a free atom.", "HSE06": 0.89, "HISS": 0.82, "LC-ωPBE": 0.78, "r²SCAN": 1.01, "r²SCAN+rVV10": 0.99, "RPBE": 1.08}], "agreement": {"margin": 0.05, "all methods": {"on_each_member's_sign": {"agree": 3, "disagree": 0}, "on_each_pair's_order": {"agree": 2, "disagree": 0, "too_close_to_tell": 1}}, "HISS against HSE06": {"on_each_member's_sign": {"agree": 3, "disagree": 0}, "on_each_pair's_order": {"agree": 2, "disagree": 0, "too_close_to_tell": 1}, "mean_difference": -0.07, "mean_absolute_difference_as_percent_of_the_mean_size": 7.3, "mean_absolute_difference_in_changes_between_members_as_percent_of_their_mean_size": 10.5}, "LC-ωPBE against HSE06": {"on_each_member's_sign": {"agree": 3, "disagree": 0}, "on_each_pair's_order": {"agree": 2, "disagree": 0, "too_close_to_tell": 1}, "mean_difference": -0.117, "mean_absolute_difference_as_percent_of_the_mean_size": 12.2, "mean_absolute_difference_in_changes_between_members_as_percent_of_their_mean_size": 10.5}, "r²SCAN against HSE06": {"on_each_member's_sign": {"agree": 3, "disagree": 0}, "on_each_pair's_order": {"agree": 2, "disagree": 0, "too_close_to_tell": 1}, "mean_difference": 0.12, "mean_absolute_difference_as_percent_of_the_mean_size": 12.6, "mean_absolute_difference_in_changes_between_members_as_percent_of_their_mean_size": 0.0}, "r²SCAN+rVV10 against HSE06": {"on_each_member's_sign": {"agree": 3, "disagree": 0}, "on_each_pair's_order": {"agree": 2, "disagree": 0, "too_close_to_tell": 1}, "mean_difference": 0.1, "mean_absolute_difference_as_percent_of_the_mean_size": 10.5, "mean_absolute_difference_in_changes_between_members_as_percent_of_their_mean_size": 0.0}, "RPBE against HSE06": {"on_each_member's_sign": {"agree": 3, "disagree": 0}, "on_each_pair's_order": {"agree": 2, "disagree": 0, "too_close_to_tell": 1}, "mean_difference": 0.187, "mean_absolute_difference_as_percent_of_the_mean_size": 19.6, "mean_absolute_difference_in_changes_between_members_as_percent_of_their_mean_size": 5.3}}}]}